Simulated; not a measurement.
{"formula": "ZnO", "space_group": "P6_3mc", "property": "sound speeds, the Debye temperature, and rough estimates of the thermal conductivity", "method": {"name": "Christoffel's equation for sound, starting from the crystal as relaxed in AM05", "program": "VASP 6.6.1", "run_in": "AM05", "by_quantity": ["Debye temperature, longitudinal speed of sound, transverse speed of sound: AM05, from the elastic constants"], "in_general": "The elastic constants, from strained cells in the ground state's own method, give the speeds and the Debye temperature. Cahill's model gives the conductivity of a glass, and Slack's formula a rough one for the crystal, with no scattering calculated and the anharmonicity guessed from Poisson's ratio. In our test on 51 measured crystals, with r²SCAN's elastic constants, Slack's was typically off by a factor of 2.6, either way. The ground state's own program gives the stresses. Our own scripts fit the elastic constants to them, and apply the published formulas."}, "structure": {"cell": {"a": 3.236, "c": 5.222}, "sites": [["Zn", "2b", "1/3", "2/3", 0], ["O", "2b", "1/3", "2/3", 0.3791]], "relaxed_in": "AM05", "starting_structure": "a measured one from the Crystallography Open Database"}, "values": {"longitudinal_sound_speed_of_a_polycrystal_in_km/s": 5.87, "shear_sound_speed_of_a_polycrystal_in_km/s": 2.72, "Debye_mean_of_the_sound_speeds_in_km/s": 3.06, "highest_sound_speed_in_any_direction_in_km/s": 6.1, "lowest_sound_speed_in_any_direction_in_km/s": 2.57, "acoustic_impedance_of_a_polycrystal_in_MRayl": 33.5, "Debye_temperature_from_the_elastic_constants_in_K": 400, "least_lattice_thermal_conductivity_at_300_K_by_Cahill's_model_in_W/(m_K)": 1.04, "lattice_thermal_conductivity_at_300_K_by_Slack's_formula_in_W/(m_K)": 4.6}, "notes_on_the_results": {"notes": ["Sound, from the elastic constants by VASP's AM05: in a polycrystal 5.87 km/s lengthwise and 2.72 in shear, from a bulk modulus of 140 GPa, a shear modulus of 42.4 GPa and a density of 5.71 g/cm³. Its acoustic impedance is 33.5 MRayl.", "The three waves' speeds in km/s are 5.94, 2.70 and 2.57 along a; 6.10, 2.57 and 2.57 along c. Over all directions they range from 2.57 to 6.10.", "Debye temperature: 400 K, from a mean speed of 3.06 km/s, which is over the single crystal's directions and weights the slowest waves most.", "Cahill's model gives 1.04 W/(m K) at 300 K for the conductivity that its lattice would have as a glass, which is roughly the least that it could have.", "Slack's formula gives 4.6 W/(m K) at 300 K, for 4 atoms in the primitive cell and a Grüneisen parameter of 2.24, which is only guessed from Poisson's ratio, 0.36. No scattering of phonons was calculated."]}, "run_times": {"this_calculation": ["The learned potential PET-OMat, finite-difference Hessian to precondition DFT's relaxation, 4 runs (4 atoms): 8 to 9 s each on 4 vCPUs (AMD EPYC), summing to 34 s.", "VASP, AM05 relaxation in a fixed cell for the elastic constants, 4 runs (4 atoms, 1,352 k-points, 3 steps): 32 s to 9.1 min each on 16 vCPUs (AMD EPYC), summing to 11 min.", "Together these used 3.1 vCPU-hours."]}}